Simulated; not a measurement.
{"molecule": "Cu(PMe3)", "what": "The cross section and rate for the ionisation of (trimethylphosphine)copper by electrons, with its polarisability, in the gas", "formula": "C3H9CuP", "ligands": {"PMe3": "trimethylphosphine"}, "about": "Each species is calculated as one molecule in vacuum, in its lowest form found. Molecules are chosen to fill series, and some have never been made.", "series": ["The ions of M(PMe3), in the gas", "The ions of CuL (L neutral), in the gas"], "method": {"structure": "The lowest form found of the neutral, a doublet, from starts that the learned potential OrbMol-v2 proposed. It was relaxed in ωB97X-D3(BJ), in PySCF.", "cross_section": "The binary-encounter-Bethe (BEB) model of Kim and Rudd (Phys. Rev. A 50, 3954), a formula with no fitted constant, on the binding and kinetic energies of Hartree–Fock orbitals from PySCF 2.15.1. Those are in def2-TZVP. The level with the largest share (97%) of the orbital that ωB97X-D3(BJ)'s ion lacks is moved to ωB97M-V's vertical ionisation energy, as is any that lies above that, and the others keep Hartree–Fock's energies, which are often too deep. The rates depend strongly on those levels, so they're rougher than the peak. It's the total over all the ions that a collision gives, but leaves out excitation followed by autoionisation. Orbitals of like energies are listed together. Atoms beyond Ne have that basis uncontracted, and SBKJC core potentials, after Huo and Kim (Chem. Phys. Lett. 319, 576). Ionisation from those cores is left out.", "on_G₀W₀'s_levels": "The same sum, on ωB97X-D3(BJ)'s orbitals in that basis, with their binding energies from PySCF's G₀W₀ (density-fitted, by analytic continuation), and with no level moved. Each estimates a band of the photoelectron spectrum, without spin–orbit coupling, though beyond about 20 eV a real band often breaks up into satellites. Levels that DFT puts deeper than 40 eV only keep DFT's energies, and are marked so. A level's make-up is Löwdin's, in the free atoms' orbitals. Each spin has levels of its own, which only roughly stand for the ion's multiplets.", "dipole_and_polarisability": "ωB97M-V without its VV10 term, in PySCF, with all electrons in x2c-TZVPPall and diffuse functions. The polarisability is the electronic part alone, from the dipole in small static fields."}, "checks_against_measurements": ["On 1 measured peak cross section of a transition metal's compound, BEB on Hartree–Fock's levels is off by 0.30 Å² (2.0%), but that is too few to judge. BEB on G₀W₀'s levels is off by 9.7%.", "The rates, and the cross sections away from the peak, aren't checked.", "On 23 measured first photoelectron bands of transition metals' compounds (mostly closed shells), G₀W₀ is off by a mean of 0.25 eV (2.6%) and at most 0.7 eV, which passes the limit of 5% that was set beforehand. Their deeper levels aren't checked.", "On 16 measured polarisabilities (of hydrides, halides, three metallocenes and OsO4), ωB97M-V is off by a mean of 0.31 Å³ (3.6%), which passes the limit of 6% that was set beforehand, as do its trends. It had no case like this one, so this counts as unchecked."], "vertical_ionisation_energy_eV": {"ωB97M-V": 5.1, "PBE0-D3(BJ)": 5.21, "r²SCAN-D4": 5.44, "B2GP-PLYP-D3(BJ)": 5.18, "CCSD(T)": 5.21}, "Hartree–Fock_orbitals_[binding_eV,kinetic_eV,electrons]": [[4.7, 10.3, 1, "moved to the ionisation energy"], [10.0, 82.1, 1], [10.3, 88.0, 1], [12.3, 235.4, 4], [12.6, 255.0, 4], [12.9, 186.7, 1], [13.2, 180.2, 1], [13.5, 43.7, 4], [15.3, 27.6, 2], [15.8, 26.9, 4], [16.6, 24.4, 4], [17.1, 23.2, 2], [20.4, 23.0, 2], [26.2, 33.6, 4], [28.7, 24.8, 2], [91.0, 137.2, 6], [139.7, 72.1, 2], [306.1, 435.9, 6]], "BEB_cross_section_Å²": {"8 eV": 1.75, "10 eV": 2.57, "12 eV": 3.24, "15 eV": 4.32, "20 eV": 6.96, "30 eV": 11.1, "50 eV": 14.5, "70 eV": 15.2, "100 eV": 14.8, "200 eV": 12.1, "500 eV": 7.51, "1000 eV": 4.71}, "its_peak": {"eV": 74, "Å²": 15.2}, "BEB_rate_coefficient_for_Maxwellian_electrons_m³_per_s": {"kT = 2 eV": {"value": 3.7e-15, "with_the_methods'_highest_and_lowest_ionisation_energies": [2.8e-15, 3.7e-15]}, "kT = 3 eV": {"value": 1.2e-14, "with_the_methods'_highest_and_lowest_ionisation_energies": [9.8e-15, 1.2e-14]}, "kT = 5 eV": {"value": 3.8e-14, "with_the_methods'_highest_and_lowest_ionisation_energies": [3.4e-14, 3.8e-14]}, "kT = 10 eV": {"value": 1.3e-13, "with_the_methods'_highest_and_lowest_ionisation_energies": [1.2e-13, 1.3e-13]}}, "on_G₀W₀'s_levels": {"G₀W₀_levels_[binding_eV,kinetic_eV,electrons,make-up]": [[5.1, 17.3, 1, "75% Cu 4s"], [8.0, 188.1, 1, "68% Cu 3d"], [8.3, 189.2, 1, "68% Cu 3d"], [8.6, 251.9, 6, "98% Cu 3d"], [8.8, 257.7, 2, "100% Cu 3d"], [10.6, 75.1, 1, "43% P 3p, 26% Cu 3d"], [11.0, 79.7, 1, "38% P 3p, 28% Cu 3d"], [12.5, 31.1, 4, "60% C 2p"], [14.3, 28.2, 2, "59% C 2p, 39% H 1s"], [14.8, 27.1, 4, "59% C 2p, 36% H 1s"], [15.5, 24.5, 4, "59% C 2p, 30% H 1s"], [15.9, 22.8, 2, "56% C 2p, 30% H 1s"], [18.4, 23.4, 2, "38% C 2p, 28% P 3s"], [23.1, 34.4, 4, "52% C 2s, 36% H 1s"], [24.9, 24.4, 2, "41% C 2s, 24% P 3s"], [77.6, 137.1, 6, "100% Cu 3p", "DFT's"], [121.4, 71.9, 2, "100% Cu 3s", "DFT's"], [280.0, 435.5, 6, "99% C 1s", "DFT's"]], "BEB_cross_section_Å²": {"8 eV": 1.37, "10 eV": 2.33, "12 eV": 3.27, "15 eV": 4.91, "20 eV": 8.51, "30 eV": 13.5, "50 eV": 17.5, "70 eV": 18.2, "100 eV": 17.8, "200 eV": 14.6, "500 eV": 9.07, "1000 eV": 5.7}, "its_peak": {"eV": 72, "Å²": 18.3}, "BEB_rate_coefficient_for_Maxwellian_electrons_m³_per_s": {"kT = 2 eV": 3.3e-15, "kT = 3 eV": 1.2e-14, "kT = 5 eV": 4.2e-14, "kT = 10 eV": 1.5e-13}, "agreement": "Its first level, at 5.08 eV, is within 1% of ωB97M-V's vertical ionisation energy. Its peak is 20% above that on Hartree–Fock's levels, and its rate at kT = 3 eV is 2% below theirs."}, "in_ωB97M-V": {"dipole_moment_D": 5.77, "mean_polarisability_Å³": 19.3}, "atoms_in_ωB97X-D3(BJ)_Å": "Cu 0.000 0.000 0.000; C -0.585 3.422 -0.239; P 0.644 2.115 -0.559; C 2.127 2.738 0.298; C 1.058 2.372 -2.315; H -0.836 3.430 0.832; H -0.209 4.414 -0.532; H -1.504 3.201 -0.801; H 2.976 2.071 0.087; H 2.380 3.761 -0.019; H 1.950 2.727 1.384; H 1.359 3.413 -2.514; H 0.184 2.123 -2.934; H 1.877 1.696 -2.598", "run_times": ["ωB97X-D3(BJ) relaxations of a neutral species, with its vibrations, and its single points in four functionals and with spin–orbit coupling, and its ions at that structure, its Hartree–Fock orbitals and its dipole in small fields, in PySCF (14 atoms): 853 s on 8 vCPUs (AMD EPYC).", "ωB97X-D3(BJ) single points of a neutral and its cation, with the neutral's Hartree–Fock orbitals and G0W0 levels, in PySCF (14 atoms): 233 s on 4 vCPUs (Intel Xeon)."]}